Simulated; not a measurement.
{"title": "Dissociative adsorption, on bare Al(111): BH₃ monomer dissociates at its bond to H", "sort": "dissociative adsorption", "process": "Steps of this sort occur in chemical vapour and atomic layer deposition. These molecules and this surface are one of many combinations that were calculated for comparison, and need not be a working process.", "equation": "BH₃ → BH₂* + H*", "notation": "A star marks what is bound to the surface. BH₃ arrives as a monomer. Such compounds can form dimers or chains, and the energies leave out what it takes to part those.", "surface": "bare Al(111)", "molecules": ["BH₃, borane"], "series": [{"series": "on several surfaces: BH₃ monomer dissociates at its bond to H", "what_changes": "the surface", "here": "bare Al(111)"}, {"series": "on bare Al(111): BL₃ dissociates at its bond to L", "what_changes": "the ligand L", "here": "H (monomer)"}], "method": {"slab": "The slab was cut from the bulk crystal, with 4 atomic layers. The lowest 2 are held at the bulk's places. The cell has r²SCAN+rVV10's own lattice constants. For this record DFT relaxed all but the 32 held atoms of the slab's 64 (Al₆₄), in a periodic cell of 11.28 by 11.28 Å at 120° (1.10 nm²) that is 22.5 Å high.", "dft": "Plane-wave PAW DFT in our DFT code, with a cutoff of 510 eV (around which the plane waves fade out), a 3×3 mesh of k-points centred on Γ, Gaussian smearing of 0.2 eV and a dipole correction. Each gas is one molecule in a box, at the same cutoff. Structures were converged on r²SCAN+rVV10's own forces, to 0.03 eV/Å unless a doubt says otherwise, by our optimiser, in which a learned potential only chooses the next point. Each energy is then a single point with a search for lower electronic states, magnetic ones included. The values in rev-vdW-DF2 and RPBE are such single points on r²SCAN+rVV10's structures, and not those methods' own minima or saddles. RPBE has no dispersion term, so can put a state that dispersion binds, as it does a large adsorbed molecule, far too high.", "search": "Paths were searched with the potential PET-MAD (PET-MAD-S 1.6, learned from r²SCAN without spin), with D3(BJ) added. From 4 choices of reacting atoms it relaxed 207 poses with the bonds half made, tried to climb from 21 of them to saddles, and drove the bonds from 20 other starts, and found 23 paths, repeats included. The choices were of these sorts: over one Al atom; with the molecule's B brought to an Al atom bonded to nine Al, and its H to an Al atom bonded to nine Al. A second learned potential made 131 further searches for saddles and relaxed 200 poses of the adsorbed gas. The path that is given began as the second potential's proposal. 9 of the lowest paths were then tried in DFT. The record gives one that runs downhill from the gas if there is one, and otherwise the lowest, preferring those without side reactions. Each saddle has a negative curvature in DFT, and was followed down on both sides. A lower path, or another reaction altogether, may exist. Any barrier between the gas and the path's start wasn't searched for in DFT.", "zero_point_terms": "They are harmonic, from the vibrations of 6 atoms at and around the reacting bonds, with all the others held. Each is for r²SCAN+rVV10's own states, and needn't suit a method whose value is between others.", "warnings": "The optimiser's points go through the program's interface for dynamics, which can warn of a trajectory's energy whenever the search jumps to an unrelated structure. A real change of electronic state at a given structure shows against its single point, and is then listed as a doubt."}, "known_errors": ["This sort of step missed our check against measurements. Against 10 barriers from the gas to the dissociation of H₂, CH₄ and NH₃ on elemental metals, derived from experiments, r²SCAN+rVV10 was off by 0.34 eV on average (55% of their mean size), and too low in 9. Of 24 differences over 0.3 eV between those cases, r²SCAN+rVV10 had the right sign in 24, and was off by 0.26 eV (35%) on average. Most of the references are for a rigid face, where ours relaxes. That of H₂ on Ru is on the way in from the gas, where ours is a later saddle. No precursor was checked.", "In 97 random steps of this kind, searched with one potential, a second search with twice the tries found a path more than 0.1 eV lower, or one with no barrier, in 16, where barriers averaged 0.9 eV. Three slower ones hadn't ended, and neither search can find a mechanism that wasn't among its routes.", "On our structures, mostly of non-metals, VASP's single points repeated 133 of r²SCAN+rVV10's barriers to 0.008 eV on average (1% of their mean size), and 159 reaction energies to 0.012 eV (1%). A finer k-mesh moved such values by under 0.01 eV on average (under 1%), and by 0.17 eV at most.", "Energies are electronic ones, extrapolated to no smearing, with no zero-point, thermal or entropy terms and no spin–orbit coupling. They hold for this slab and coverage, and the slab's size wasn't varied for this case."], "reacting_bonds": {"site_and_mechanism": "with the molecule's B brought to an Al atom bonded to nine Al, and its H to an Al atom bonded to nine Al (as the search began, since a pair that it drew together doesn't meet on the path)", "bonds_to_break": ["B65–H66"], "pairs_that_the_search_drew_together": ["B65–Al51", "H66–Al52"]}, "outcome": "One saddle was found on the path.", "values": [{"quantity": "barrier", "definition": "The energy of the saddle less that of the path's start.", "eV": {"r²SCAN+rVV10": 1.28, "rev-vdW-DF2": 1.18, "RPBE": 1.22}, "agreement": "The slab's 2 methods with dispersion span 0.10 eV, or 8% of r²SCAN+rVV10's value.", "zero_point_term_to_add_eV": {"r²SCAN+rVV10": -0.15}}, {"quantity": "saddle's energy from the gas", "definition": "The energy of the saddle less that of the reactants apart. It's negative where the saddle lies below the gas's level.", "eV": {"r²SCAN+rVV10": -0.33, "rev-vdW-DF2": -0.28, "RPBE": 0.15}, "agreement": "The slab's 2 methods with dispersion agree on the sign, and span 0.05 eV, or 15% of r²SCAN+rVV10's value. RPBE, without dispersion, has the opposite sign to r²SCAN+rVV10.", "zero_point_term_to_add_eV": {"r²SCAN+rVV10": -0.08}}, {"quantity": "reverse barrier", "definition": "The energy of the saddle less that of the path's end.", "eV": {"r²SCAN+rVV10": 0.42, "rev-vdW-DF2": 0.38, "RPBE": 0.34}, "agreement": "The slab's 2 methods with dispersion span 0.04 eV, or 10% of r²SCAN+rVV10's value.", "zero_point_term_to_add_eV": {"r²SCAN+rVV10": -0.03}}, {"quantity": "adsorption energy", "definition": "The energy of the path's start less that of the reactants apart. It's negative where the gas binds, before it reacts. Only places near the reacting sites were searched.", "eV": {"r²SCAN+rVV10": -1.6, "rev-vdW-DF2": -1.46, "RPBE": -1.07}, "agreement": "The slab's 2 methods with dispersion agree on the sign, and span 0.14 eV, or 9% of r²SCAN+rVV10's value. RPBE, without dispersion, has the same sign as r²SCAN+rVV10.", "zero_point_term_to_add_eV": {"r²SCAN+rVV10": 0.07}}, {"quantity": "reaction energy", "definition": "The energy of the path's end less that of the reactants apart. It's negative where the step releases energy. The product is the minimum in which this path ends, and may not be the lowest.", "eV": {"r²SCAN+rVV10": -0.74, "rev-vdW-DF2": -0.66, "RPBE": -0.19}, "agreement": "The slab's 2 methods with dispersion agree on the sign, and span 0.08 eV, or 11% of r²SCAN+rVV10's value. RPBE, without dispersion, has the same sign as r²SCAN+rVV10.", "zero_point_term_to_add_eV": {"r²SCAN+rVV10": -0.05}}], "rate_constants": {"about": "log₁₀ of rates in s⁻¹ over one saddle at one site, by harmonic transition-state theory. Each takes its method's energies, and r²SCAN+rVV10's quantum vibrations of the atoms that the zero-point terms cover, with those under 50 cm⁻¹ raised to that. The spread is that of the methods with dispersion. It isn't the whole error, since tunnelling, other paths, anharmonic motion and the other atoms' entropy are left out. None is given where a barrier is too low for the theory, or from a molecule that the method binds by under 3kT. They haven't been checked against measurements, and aren't rates of growth or etching.", "tables": [{"of": "From the path's start over the saddle. The molecule can desorb instead, so this doesn't rank gases by how readily they react.", "rates": [{"celsius": 100, "log10_per_second": {"r²SCAN+rVV10": -2.4, "rev-vdW-DF2": -1.1, "RPBE": -1.5}, "spread_in_decades": 1.3}, {"celsius": 200, "log10_per_second": {"r²SCAN+rVV10": 1.0, "rev-vdW-DF2": 2.0, "RPBE": 1.6}, "spread_in_decades": 1.0}, {"celsius": 300, "log10_per_second": {"r²SCAN+rVV10": 3.2, "rev-vdW-DF2": 4.0, "RPBE": 3.7}, "spread_in_decades": 0.8}, {"celsius": 400, "log10_per_second": {"r²SCAN+rVV10": 4.7, "rev-vdW-DF2": 5.4, "RPBE": 5.2}, "spread_in_decades": 0.7}]}, {"of": "Backwards from the path's end over the saddle.", "rates": [{"celsius": 100, "log10_per_second": {"r²SCAN+rVV10": 7.5, "rev-vdW-DF2": 8.0, "RPBE": 8.5}, "spread_in_decades": 0.5}, {"celsius": 200, "log10_per_second": {"r²SCAN+rVV10": 8.6, "rev-vdW-DF2": 9.1, "RPBE": 9.5}, "spread_in_decades": 0.5}, {"celsius": 300, "log10_per_second": {"r²SCAN+rVV10": 9.4, "rev-vdW-DF2": 9.7, "RPBE": 10.1}, "spread_in_decades": 0.3}, {"celsius": 400, "log10_per_second": {"r²SCAN+rVV10": 9.9, "rev-vdW-DF2": 10.2, "RPBE": 10.5}, "spread_in_decades": 0.3}]}]}, "notes": ["A separate search over sites and conformers found no product of this equation alone that lies more than 0.05 eV below this path's."], "states": {"about": "All of these are r²SCAN+rVV10's, unless a key names another method. An atom's number is its place in the cell, and a bonded neighbour is any atom within about 1.3 times the sum of the covalent radii, which at a saddle can be a mere contact. Energies count from the surface before the step, with any arriving gas far away. An imaginary wavenumber is from DFT's curvature along a direction that the optimiser's model gave, so its size is a lower limit. Stiff vibrations are the harmonic ones above 1300 cm⁻¹, of the atoms around the reacting bonds alone. Bader's charges are left out where their basins were doubtful, and on a slab with covalent bonds between like atoms, where their signs can mislead. Löwdin's are on another scale, and are too positive by the electrons that their orbitals miss, as their mean shows. Where a molecule has no bound empty level, its LUMO is a state of its box. The dipole is the whole cell's, and is positive where its positive end is on top.", "in_order": [{"state": "the surface before the step", "is": "a minimum", "bonded_neighbours_Å": {"Al51": "9 Al at 2.82 to 2.83", "Al52": "9 Al at 2.82 to 2.83"}, "loewdin_charges_e": {"Al51": 0.05, "Al52": 0.05, "mean of all atoms": 0.05}, "work_function_eV": 4.14, "dipole_e_Å": 0.0}, {"state": "the arriving gas", "is": "a molecule of BH₃", "lengths_Å": {"B65–H66": 1.19}, "stiff_vibrations_per_cm": [2562, 2691, 2692], "bonded_neighbours_Å": {"B65": "H67 1.19, H68 1.19, H66 1.19", "H66": "B65 1.19"}, "bader_charges_e": {"B65": 1.94, "H66": -0.65}, "loewdin_charges_e": {"B65": 0.02, "H66": 0.06, "mean of all atoms": 0.05}, "homo_lumo_gap_eV": {"r²SCAN+rVV10": 6.27}}, {"state": "the path's start", "is": "a minimum", "energy_eV": -1.6, "lengths_Å": {"B65–H66": 1.23, "B65–Al51": 2.28, "H66–Al52": 3.15}, "stiff_vibrations_per_cm": [2311, 2353, 2361], "bonded_neighbours_Å": {"Al51": "B65 2.28, 9 Al at 2.80 to 2.87", "Al52": "B65 2.28, 9 Al at 2.80 to 2.87", "B65": "H68 1.23, H67 1.23, H66 1.23, Al56 2.28, Al52 2.28, Al51 2.28", "H66": "B65 1.23"}, "loewdin_charges_e": {"Al51": 0.25, "Al52": 0.25, "B65": -0.7, "H66": 0.1, "mean of all atoms": 0.05}, "work_function_eV": 4.12, "dipole_e_Å": 0.0, "other_bonds_since_the_reactants": "Al52–B65 and Al56–B65 formed"}, {"state": "the saddle", "is": "a saddle", "energy_eV": -0.33, "lengths_Å": {"B65–H66": 1.99, "B65–Al51": 2.22, "H66–Al52": 2.71}, "imaginary_wavenumber_per_cm": 822, "stiff_vibrations_per_cm": [2239, 2570], "bonded_neighbours_Å": {"Al51": "H66 1.84, B65 2.22, 9 Al at 2.78 to 2.94", "Al52": "H67 1.90, B65 2.21, 9 Al at 2.76 to 2.94", "B65": "H68 1.20, H67 1.24, Al52 2.21, Al51 2.22, Al56 2.26", "H66": "Al51 1.84, Al63 1.90"}, "loewdin_charges_e": {"Al51": 0.23, "Al52": 0.28, "B65": -0.66, "H66": -0.02, "mean of all atoms": 0.05}, "work_function_eV": 4.19, "dipole_e_Å": -0.03, "other_bonds_since_the_reactants": "Al52–B65, Al52–H67, Al56–B65 and Al63–H66 formed"}, {"state": "the path's end", "is": "a minimum", "energy_eV": -0.74, "lengths_Å": {"B65–H66": 3.07, "B65–Al51": 2.18, "H66–Al52": 3.41}, "stiff_vibrations_per_cm": [2254, 2531], "bonded_neighbours_Å": {"Al51": "H66 1.95, B65 2.18, 9 Al at 2.80 to 2.95", "Al52": "H67 1.93, B65 2.17, 9 Al at 2.79 to 2.95", "B65": "H68 1.20, H67 1.24, Al56 2.15, Al52 2.17, Al51 2.18", "H66": "Al62 1.83, Al63 1.90, Al51 1.95"}, "loewdin_charges_e": {"Al51": 0.32, "Al52": 0.31, "B65": -0.78, "H66": -0.11, "mean of all atoms": 0.05}, "work_function_eV": 4.21, "dipole_e_Å": -0.05, "other_bonds_since_the_reactants": "Al51–H66, Al52–B65, Al52–H67, Al56–B65, Al62–H66 and Al63–H66 formed"}]}, "structures": {"about": "Positions in Å of the reacting groups and the atoms that hold them, with the vacuum along +z. The slab is periodic in its plane, so two bonded atoms may be printed a cell apart. The minima and saddles are r²SCAN+rVV10's.", "the path's start": "Al51 2.82 1.60 12.93; Al52 1.39 4.09 12.93; Al56 4.26 4.08 12.93; Al62 1.41 -0.81 12.90; Al63 -0.02 1.62 12.85; B65 2.82 3.26 14.49; H66 2.82 2.11 14.92; H67 1.82 3.83 14.92; H68 3.81 3.83 14.93", "the saddle": "Al51 2.79 1.57 12.94; Al52 1.41 4.16 12.91; Al56 4.25 4.10 12.97; Al62 1.40 -0.88 12.86; Al63 -0.02 1.60 12.95; B65 2.74 3.24 14.40; H66 1.44 1.76 14.17; H67 1.72 3.85 14.75; H68 3.37 2.98 15.39", "the path's end": "Al51 2.84 1.61 12.94; Al52 1.39 4.03 12.95; Al56 4.34 4.15 13.01; Al62 1.42 -0.88 12.89; Al63 -0.09 1.63 12.85; B65 2.89 3.29 14.33; H66 1.31 0.72 13.77; H67 1.99 4.02 14.78; H68 3.27 2.57 15.22"}, "run_times": ["search for the step's paths with the learned potential PET-MAD and D3(BJ) (68 atoms): 1,630 s on 16 vCPUs (Intel Xeon).", "first guesses at the step's saddles with the learned potential PET-MAD and D3(BJ) (68 atoms): 201 s on 16 vCPUs (Intel Xeon).", "searches for saddles and their ends with a learned potential, and not DFT, 3 runs (68 atoms): 2 to 68 s each on one shared H100.", "turning groups about their bonds, with no energies: 2 s on 4 vCPUs (Intel Xeon).", "relaxations with a learned potential, and not DFT, 2 runs (68 atoms): 10 to 33 s each on one shared H100.", "checks of the proposed structures with the learned potential PET-MAD and D3(BJ), 2 runs (68 atoms): 17 to 117 s each on 8 vCPUs (AMD EPYC, Intel Xeon).", "r²SCAN+rVV10 relaxation in our DFT code, with the learned potential PET-MAD choosing the steps, 8 runs (64 to 68 atoms): 23 to 254 s each on 16 vCPUs (AMD EPYC, Intel Xeon).", "r²SCAN+rVV10 single point in our DFT code, with a search for lower electronic states, 11 runs (64 to 68 atoms): 84 to 456 s each on 16 vCPUs (AMD EPYC, AMD EPYC 9755, Intel Xeon, Intel Xeon 6975P-C, Intel Xeon Platinum 8259CL).", "r²SCAN+rVV10 relaxation of a molecule in our DFT code, with the learned potential PET-MAD choosing the steps (4 atoms): 14 s on 8 vCPUs (AMD EPYC).", "r²SCAN+rVV10 single point of a molecule in our DFT code, with a search for lower electronic states (4 atoms): 16 s on 8 vCPUs (AMD EPYC).", "r²SCAN+rVV10 search for saddles and their ends in our DFT code, with the learned potential PET-MAD choosing the steps (68 atoms): 2,318 s on 16 vCPUs (Intel Xeon).", "search for the lowest product with the learned potential PET-MAD and D3(BJ) (68 atoms): 318 s on 16 vCPUs (AMD EPYC).", "rev-vdW-DF2 single point of a molecule in our DFT code, with a search for lower electronic states (4 atoms): 22 s on 8 vCPUs (AMD EPYC 9755).", "RPBE single point of a molecule in our DFT code, with a search for lower electronic states (4 atoms): 10 s on 8 vCPUs (AMD EPYC 9755).", "rev-vdW-DF2 single point in our DFT code, with a search for lower electronic states (64 atoms): 49 s on 16 vCPUs (AMD EPYC).", "RPBE single point in our DFT code, with a search for lower electronic states (64 atoms): 39 s on 16 vCPUs (AMD EPYC).", "rev-vdW-DF2 single points on 3 structures in our DFT code, with a search for lower electronic states (68 atoms): 270 s on 16 vCPUs (Intel Xeon 6975P-C).", "RPBE single points on 3 structures in our DFT code, with a search for lower electronic states (68 atoms): 247 s on 16 vCPUs (AMD EPYC 9755).", "r²SCAN+rVV10 force constants by finite differences in our DFT code, 4 runs (64 to 68 atoms): 292 to 544 s each on 16 vCPUs (AMD EPYC 9755, Intel Xeon, Intel Xeon 6975P-C).", "r²SCAN+rVV10 force constants by finite differences in our DFT code (4 atoms): 91 s on 8 vCPUs (AMD EPYC 9755)."]}